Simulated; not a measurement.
{"formula": "KCaBe2(BO3)2F", "space_group": "P-31c", "property": "refractive index and optical absorption", "method": {"name": "r²SCAN by independent particles, moved to HSE06's gap, without excitons, local fields, phonons or spin–orbit coupling", "program": "dft", "known_error": "In our tests on 54 crystals with direct gaps over 1.2 eV, it missed the refractive index measured below the gap by 3% on average, while Abbe numbers were about a quarter too high, and absorption near the edge was often only half the measured."}, "notes": ["The onsets share the error of HSE06's gap. In our tests on 19 crystals other than halides to which it gave over 6 eV, HSE06 missed the measured gap, mostly an edge of absorption, by 0.65 eV on average, and was usually too narrow.", "The remaining notes are on the crystal's structure and ground state.", "The gap in r²SCAN is typically 20 to 30% too narrow, by our tests."], "values": {"refractive_index_at_long_wavelengths": 1.59, "electronic_permittivity": 2.52, "refractive_index_at_589_nm": 1.6, "refractive_index_at_589_nm_by_polarisation": {"across c": 1.61, "along c": 1.57}, "birefringence_at_long_wavelengths": 0.044, "birefringence_at_589_nm": 0.046, "abbe_number": 81, "onset_of_direct_absorption_at_1_per_μm_eV": 7.5, "onset_above_band_gap_eV": 0.36, "onset_of_direct_absorption_at_10_per_μm_eV": 8.39, "direct_absorption_at_589_nm_per_μm": 0, "efficiency_of_an_ideal_solar_cell_0.5_μm_thick_by_direct_absorption_percent": 0.0}, "structure": {"cell": {"a": 4.709, "c": 14.563}, "sites": [["K", "2a", 0, 0, 0.25], ["Ca", "2b", 0, 0, 0], ["Be", "4f", "1/3", "2/3", 0.1332], ["B", "4f", "1/3", "2/3", 0.6055], ["O", "12i", 0.0223, 0.3984, 0.6044], ["F", "2c", "1/3", "2/3", 0.25]], "relaxed_in": "r²SCAN", "starting_structure": "a measured one from the Crystallography Open Database"}, "ground_state": {"method": "r²SCAN", "program": "dft", "energy_above_hull_meV_per_atom": 0, "magnetic_order": "none"}, "notes_on_the_results": {"notes": ["Every transition is moved up by 1.19 eV, which makes the least direct gap 7.26 eV, as in HSE06. The band gap in HSE06 is 7.13 eV, and without phonons nothing is absorbed between the two.", "The transition across r²SCAN's least direct gap, at Γ, is weak: its Kane energy 2|p|²/m is 0.70 eV, as a mean over polarisations (1.1 across c and 0.00 along c). That is summed over the 2 transitions within about 0.03 eV of the lowest. The first transition at that point whose mean Kane energy is 1 eV or more lies 2.27 eV higher.", "Some polarisation reaches 1 per μm at 7.38 eV, and at 8.22 eV all of them do, a spread of 0.84 eV. By axis, it is first reached at 7.38 eV across c and 8.22 eV along c.", "Up to 14 eV, the mean ε₂, smoothed, has peaks of 2.5 at 9.8 eV, 2.9 at 11.4 eV and 2.7 at 12.3 eV."]}, "run_times": {"this_property": ["HSE06 single point (26 atoms, 32 k-points): 21 s on 16 vCPUs (AMD EPYC).", "r²SCAN single point with independent-particle optics, 2 runs (26 atoms, 75 k-points): 18 s (1 k-point for the optics, 58 empty bands) and 4.4 min (81 empty bands) on 4 vCPUs (AMD EPYC).", "Together these used 24 vCPU-minutes."]}}